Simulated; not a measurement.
{"formula": "Cu3Ga3Te4Se2", "space_group": "C2", "property": "point defect", "of": {"defect": "Cu on Ga's site", "site": ["Ga", "4c", 0.2066, 0.9907, 0.4686]}, "method": {"name": "r²SCAN+rVV10 supercell at one k-point, searched from several starting structures in PBEsol, corrected for its size, and set against HSE06's band edges", "program": "VASP 6.6.1, with our DFT code for the band edges and the permittivity, and pydefect 0.10.1 for the correction", "known_error": "This sort of defect wasn't checked systematically, but donors' levels deeper than 0.1 eV were 0.4 eV from measured ones on average, and anion vacancies' 0.6 eV; formation energies were 0.5 eV off for Schottky and Frenkel pairs, nearly all in halides, and a like calculation of neutral oxygen vacancies was 0.8 eV off."}, "notes": ["Charges from +2 to −4 were calculated, in a supercell of 96 atoms whose images lie 11.7 Å apart. There, at one mean-value k-point, away from Γ, VASP relaxed 23 defect structures with PBEsol, and then, with r²SCAN+rVV10, the best at each charge that the defect held. A relaxation stops, often at its first step in the second functional, once it is predicted to gain under 4 meV more in the first or 8 meV in the second, and that gain is counted. One that runs out of steps may have up to 50 meV left. The size correction (after Kumagai and Oba) uses a static permittivity of 12.6 to 13.5 by axis. Of three sites it is on the one that is lowest at a charge of −2, by 0.02 and 0.08 eV in PBEsol. Its other charges were started only there, and on another site its levels may differ.", "The remaining notes are on the crystal's structure and ground state.", "r²SCAN+rVV10 puts Cu's and Ag's filled d levels too high, so such a compound's gap is typically 0.6 to 1.1 eV too narrow, and can close.", "With spin–orbit coupling a gap in r²SCAN+rVV10 is usually too narrow, so it needn't be nearer the real one than the gap without."], "caution": "Some of these results are doubtful; see the notes after them.", "values": {"host_band_gap_eV": 1.31, "stable_charges": [0, -1, -2], "transition_levels": [{"charges": "0/-1", "above_valence_band_eV": 0.07, "below_conduction_band_eV": 1.24, "kind": "probably a shallow acceptor"}, {"charges": "-1/-2", "above_valence_band_eV": 0.31, "below_conduction_band_eV": 1.0}], "formation_energy_with_fermi_level_at_valence_band_top_eV": {"0": 1.08, "-1": 1.15, "-2": 1.46}, "formation_energy_with_fermi_level_in_mid_gap_eV": 0.15, "growth_for_these_energies": {"favours_the_defect": "most", "chemical_potentials_from_elements_at_0_K_eV": {"Cu": -0.06, "Ga": -1.02}, "in_equilibrium_with": ["the phases into which the crystal would decompose, in its place", "solid CuGaTe₂ from the Materials Project", "solid Cu₂GaTe₃ from Alexandria"]}, "opposite_growth": {"chemical_potentials_from_elements_at_0_K_eV": {"Cu": 0.0, "Ga": -0.47}, "in_equilibrium_with": ["the phases into which the crystal would decompose, in its place", "solid CuGaSe₂ from the Materials Project", "solid GaSe from the Materials Project"], "adds_to_formation_energy_eV": 0.5}, "unpaired_electrons": {"0": null, "-1": 1, "-2": 0}}, "structure": {"cell": {"a": 35.382, "b": 5.875, "c": 5.86, "beta": 99.27}, "sites": [["Cu", "4c", 0.0363, 0, 0.2854], ["Cu", "4c", 0.1253, 0.5145, 0.3844], ["Cu", "4c", 0.2057, 0.5201, 0.9399], ["Ga", "4c", 0.0385, 0.498, 0.7887], ["Ga", "4c", 0.1246, 0.9961, 0.865], ["Ga", "4c", 0.2066, 0.9907, 0.4686], ["Te", "4c", 0.0812, 0.2501, 0.5629], ["Te", "4c", 0.0811, 0.7529, 0.0913], ["Te", "4c", 0.1663, 0.2633, 0.1652], ["Te", "4c", 0.2499, 0.2538, 0.7637], ["Se", "2a", 0, 0.2501, 0], ["Se", "2b", 0, 0.7478, 0.5], ["Se", "4c", 0.1649, 0.7494, 0.6637]], "relaxed_in": "r²SCAN+rVV10", "starting_structure": "a calculated one from the Materials Project"}, "ground_state": {"method": "r²SCAN+rVV10", "program": "our DFT code", "energy_above_hull_meV_per_atom": 17, "magnetic_order": "none"}, "notes_on_the_results": {"notes": ["Aligned by the mean electrostatic potential, HSE06's valence-band top lies 0.45 eV below r²SCAN+rVV10's, and its conduction-band bottom 0.22 eV above r²SCAN+rVV10's, whose gap is 0.64 eV with the supercell's settings. These values leave out spin–orbit coupling, which narrows the ground state's gap by 0.13 eV. Unless it is said below, a deep level stays put while those edges move, so its depth changes by that edge's shift.", "At a charge of 0 and −1 the hole has a wide orbital made of the band's own states, so that hole's energy is counted from the valence-band top, and moves with it from r²SCAN to HSE06.", "At a charge of −2, it has 1 Se at 2.38 Å and 3 Te at 2.55 Å, where Ga had 1 Se at 2.46 Å and 3 Te at 2.62 Å. At a charge of −1, with one unpaired electron, it has 1 Se at 2.38 Å and 3 Te at 2.55 Å, where Ga had 1 Se at 2.46 Å and 3 Te at 2.62 Å. At a charge of 0, it has 1 Se at 2.38 Å and 3 Te at 2.55 Å, where Ga had 1 Se at 2.46 Å and 3 Te at 2.62 Å.", "These energies put the crystal 17 meV per atom above its competing phases of other formulas, which is within the functional's error, so it is taken as level with them, which narrows the chemical potentials' range or fixes them.", "The following capture's numbers are only for information, and aren't settled, since a carrier has a wide orbital, which so small a cell confines. At a charge of −1 the defect can capture an electron from the conduction-band bottom, which frees 1.00 eV. The atoms then move, by 0.9 amu^½ Å in mass-weighted distance, and give 0.04 eV to phonons, so the emission peaks at 0.96 eV. Of that relaxation, 0.02 eV is the correction for the cell's size, mostly for the ions' polarisation beyond it. The motion and its forces are only those within the cell. They relax too little within the cell for the phonons' energy to be told from noise, but by a classical estimate the band is 0.11 eV wide at half its height at 300 K. As it came, that energy is 19 meV, for a Huang–Rhys factor of 2.2, which is only for information. The two states' parabolas cross 5.4 eV up, which is the classical barrier to capture without light. Any error in HSE06's gap passes into these energies.", "Where Cu has a partly filled d or f shell, its levels are less sure, since r²SCAN misplaces such a shell. The spin isn't settled, since with two unpaired electrons the charge of 0 lies only about 0.01 eV higher than with none.", "With the Fermi level at the valence-band top, the formation energy is 1.49 eV at a charge of +2 and 1.19 eV at +1. By these runs those charges are never stable, and in a larger cell the defect may not keep them.", "With the Fermi level less than 0.58 eV below the conduction-band bottom its energy is below zero, so it would form until it had pushed the Fermi level back.", "The level (0/−1) is probably shallow, since nearly all of its depth is the correction for the cell's size. Each charge's spin was chosen at a k-point that splits degenerate levels, and in PBEsol unless another came close there, so a higher one may be the true one. Only the nearest neighbours are listed, so longer bonds may be left out.", "The remaining notes are on the crystal's structure and ground state.", "The ground state's band edges weren't searched for again with spin–orbit coupling, so its gap with that may be too wide."]}, "run_times": {"this_property": ["Our DFT code, r²SCAN single point (24 atoms, 20 k-points): 29 s on 4 vCPUs (AMD EPYC 9R45).", "Our DFT code, r²SCAN single point (24 atoms, 80 k-points): 26 s on 16 vCPUs (AMD EPYC).", "Our DFT code, r²SCAN single point with band energies, 3 runs (24 atoms): from 54 s (35 k-points, bands at 4 k-points) to 5.1 min (42 k-points, bands at 62 k-points) on 4 vCPUs (Intel Xeon), summing to 7.1 min.", "Our DFT code, HSE06 single point with band energies (24 atoms, 25 k-points, bands at 1 k-point): 7.7 min on 32 vCPUs (Intel Xeon).", "Our DFT code, r²SCAN DFPT Γ-point phonons, permittivity and Born charges with their ground state (24 atoms, 80 k-points, further k-points of its own for the field's response): 12 min on 16 vCPUs (AMD EPYC).", "pydefect, finite-size charge corrections, 26 runs: 2 to 4 s each on 4 vCPUs, summing to 60 s.", "Its runs, timed or not, include those on the perfect crystal, and any on an element, but not those behind its hull of competing phases."]}}